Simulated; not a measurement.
{"formula": "K2TiSi6O15", "space_group": "P-1", "property": "phonon spectrum", "method": {"name": "harmonic phonons by finite displacements in r²SCAN", "program": "Our DFT code for the forces and phonopy 4.13 for the interpolation, with our own scripts for the force constants and sums", "known_error": "In our tests of r²SCAN, 11 of 136 crystals with a measured structure had an imaginary mode, and in 7 crystals whose lowest mode was at 20i to 73i cm⁻¹, VASP's lay within 9 cm⁻¹ of it."}, "notes": ["The LO–TO splitting is from Born charges and ε∞ found by perturbation theory in our DFT code with r²SCAN.", "The optical frequencies at Γ are without the shift of the longitudinal modes.", "The zone's boundary is listed only where a wave doubles the cell.", "Wavevectors q are in the reciprocal axes of the conventional cell.", "The remaining notes are on the crystal's structure and ground state.", "In a wide-gap oxide of Ti, V, Nb, Ta, Mo or W, the gap in r²SCAN is typically 0 to 15% below the measured edge of absorption, by our tests."], "caution": "Some of these results are doubtful; see the notes after them.", "structure": {"cell": {"a": 6.917, "b": 7.28, "c": 7.494, "alpha": 99.28, "beta": 105.72, "gamma": 112.92}, "sites": [["K", "2i", 0.288, 0.7152, 0.8166], ["Ti", "1a", 0, 0, 0], ["Si", "2i", 0.1482, 0.8334, 0.3711], ["Si", "2i", 0.3049, 0.1899, 0.7444], ["Si", "2i", 0.3128, 0.495, 0.3124], ["O", "1h", 0.5, 0.5, 0.5], ["O", "2i", 0.116, 0.2613, 0.6453], ["O", "2i", 0.1152, 0.2685, 0.1906], ["O", "2i", 0.1724, 0.9116, 0.1888], ["O", "2i", 0.2053, 0.6394, 0.3917], ["O", "2i", 0.2644, 0.105, 0.9211], ["O", "2i", 0.3036, 0.0124, 0.5803], ["O", "2i", 0.448, 0.6067, 0.1798]], "relaxed_in": "r²SCAN", "starting_structure": "a measured one from the Crystallography Open Database"}, "values": {"has_imaginary_modes": null, "highest_frequency_cm-1": 1218, "optical_frequencies_at_gamma_cm-1": [74, 77, 101, 105, 109, 117, 118, 124, 128, 137, 137, 159, 169, 193, 222, 233, 233, 233, 253, 260, 271, 276, 286, 308, 322, 327, 334, 338, 347, 351, 379, 381, 388, 407, 424, 425, 428, 441, 460, 470, 492, 509, 523, 531, 560, 617, 630, 649, 665, 727, 754, 774, 798, 814, 962, 971, 982, 984, 995, 1002, 1008, 1008, 1027, 1072, 1074, 1119, 1120, 1148, 1162], "highest_longitudinal_frequency_at_gamma_cm-1": 1216, "frequencies_at_zone_boundary_cm-1": {"q = (0, 1/2, 0)": [14, 60, 73, 75, 78, 87, 97, 107, 110, 117, 128, 135, 149, 157, 177, 190, 217, 220, 230, 236, 242, 249, 256, 267, 270, 280, 287, 308, 311, 318, 327, 355, 356, 375, 391, 403, 418, 423, 428, 437, 464, 472, 489, 501, 512, 516, 540, 544, 620, 620, 649, 701, 712, 746, 765, 809, 817, 966, 972, 984, 986, 1000, 1007, 1008, 1030, 1062, 1072, 1106, 1124, 1127, 1145, 1199], "q = (0, 1/2, 1/2)": [28, 69, 71, 89, 92, 96, 105, 109, 114, 118, 124, 127, 152, 153, 172, 187, 199, 200, 219, 224, 243, 247, 256, 258, 284, 287, 296, 302, 324, 327, 342, 349, 367, 379, 395, 407, 409, 424, 434, 436, 455, 473, 477, 482, 504, 507, 539, 569, 612, 635, 643, 698, 709, 761, 766, 805, 814, 975, 982, 982, 990, 993, 1001, 1007, 1028, 1056, 1077, 1106, 1116, 1119, 1168, 1183], "q = (1/2, 1/2, 0)": [40, 58, 78, 81, 94, 101, 106, 109, 111, 115, 131, 135, 145, 150, 165, 181, 197, 201, 223, 228, 232, 239, 249, 262, 276, 290, 305, 313, 330, 333, 342, 351, 360, 377, 381, 406, 406, 413, 421, 439, 457, 472, 482, 493, 504, 535, 554, 592, 601, 630, 637, 714, 722, 727, 782, 791, 811, 965, 969, 984, 986, 991, 1003, 1005, 1040, 1047, 1082, 1088, 1136, 1138, 1148, 1174], "q = (0, 0, 1/2)": [45, 66, 73, 78, 80, 95, 100, 107, 120, 121, 124, 139, 140, 149, 158, 167, 183, 197, 199, 230, 249, 257, 264, 277, 283, 285, 297, 319, 331, 347, 349, 357, 374, 382, 394, 402, 408, 409, 426, 433, 447, 453, 470, 488, 512, 513, 551, 551, 630, 642, 649, 667, 726, 753, 783, 794, 819, 971, 979, 983, 983, 993, 1004, 1009, 1020, 1064, 1081, 1103, 1115, 1124, 1143, 1214], "q = (1/2, 0, 0)": [52, 67, 78, 78, 83, 89, 101, 109, 114, 127, 128, 131, 150, 169, 174, 190, 190, 216, 224, 230, 245, 249, 255, 271, 272, 285, 296, 305, 316, 332, 338, 352, 354, 376, 380, 397, 401, 408, 424, 443, 456, 475, 491, 495, 529, 538, 543, 567, 603, 639, 664, 670, 709, 748, 784, 793, 812, 963, 970, 988, 994, 1000, 1004, 1006, 1021, 1073, 1081, 1105, 1109, 1129, 1144, 1185], "q = (1/2, 0, 1/2)": [62, 78, 88, 91, 93, 96, 110, 111, 113, 116, 126, 137, 147, 160, 169, 175, 189, 206, 230, 232, 241, 250, 256, 260, 266, 280, 298, 299, 320, 323, 340, 358, 362, 377, 393, 393, 409, 423, 430, 441, 456, 464, 490, 504, 508, 529, 545, 562, 592, 641, 663, 669, 703, 748, 788, 808, 809, 972, 980, 983, 990, 995, 1005, 1010, 1030, 1067, 1091, 1097, 1109, 1122, 1156, 1168], "q = (1/2, 1/2, 1/2)": [65, 68, 77, 86, 91, 99, 100, 112, 116, 120, 131, 134, 147, 147, 165, 175, 194, 199, 217, 221, 228, 230, 265, 267, 283, 285, 307, 325, 325, 331, 345, 361, 363, 371, 390, 407, 415, 417, 427, 427, 446, 465, 497, 503, 515, 522, 536, 539, 610, 624, 653, 714, 730, 733, 777, 798, 812, 965, 978, 984, 986, 996, 998, 1010, 1036, 1051, 1078, 1099, 1113, 1133, 1149, 1190]}, "dispersion_cm-1": {"(ζ, 0, 0)": {"ζ = 0": [0, 0, 0, 74, 82, 101, 107, 109, 118, 121, 124, 130, 137, 137, 161, 169, 193, 223, 233, 233, 241, 253, 260, 271, 276, 291, 312, 327, 327, 338, 338, 348, 351, 379, 381, 388, 407, 425, 428, 436, 441, 460, 473, 503, 523, 526, 531, 587, 617, 630, 650, 677, 727, 754, 775, 798, 814, 966, 971, 982, 990, 1002, 1008, 1008, 1018, 1072, 1073, 1091, 1120, 1124, 1148, 1193], "ζ = 1/4*": [47, 53, 64, 79, 85, 93, 99, 105, 114, 118, 124, 131, 142, 161, 173, 175, 188, 213, 228, 237, 242, 251, 264, 266, 275, 292, 297, 312, 322, 334, 340, 348, 363, 373, 384, 392, 402, 413, 427, 439, 452, 467, 482, 499, 522, 533, 539, 576, 608, 636, 660, 671, 717, 750, 780, 804, 806, 965, 971, 985, 993, 999, 1005, 1009, 1020, 1071, 1078, 1097, 1113, 1130, 1146, 1189], "ζ = 1/2": [52, 67, 78, 78, 83, 89, 101, 109, 114, 127, 128, 131, 150, 169, 174, 190, 190, 216, 224, 230, 245, 249, 255, 271, 272, 285, 296, 305, 316, 332, 338, 352, 354, 376, 380, 397, 401, 408, 424, 443, 456, 475, 491, 495, 529, 538, 543, 567, 603, 639, 664, 670, 709, 748, 784, 793, 812, 963, 970, 988, 994, 1000, 1004, 1006, 1021, 1073, 1081, 1105, 1109, 1129, 1144, 1185]}, "(0, ζ, 0)": {"ζ = 0": [0, 0, 0, 74, 77, 101, 109, 114, 117, 118, 124, 131, 137, 137, 159, 169, 193, 224, 233, 233, 243, 253, 260, 271, 276, 286, 317, 325, 327, 334, 338, 350, 351, 379, 388, 396, 407, 425, 425, 441, 456, 460, 473, 501, 523, 526, 531, 561, 617, 630, 650, 676, 727, 754, 775, 798, 814, 971, 971, 982, 984, 1001, 1002, 1008, 1024, 1069, 1072, 1119, 1120, 1127, 1148, 1195], "ζ = 1/4*": [47, 54, 62, 73, 89, 93, 94, 98, 107, 123, 123, 135, 137, 152, 167, 186, 206, 217, 222, 225, 241, 256, 260, 274, 280, 283, 295, 311, 318, 328, 342, 344, 361, 378, 395, 399, 407, 427, 432, 433, 458, 468, 481, 493, 512, 529, 536, 554, 617, 629, 649, 683, 723, 751, 769, 804, 815, 968, 973, 983, 985, 1001, 1003, 1008, 1027, 1065, 1072, 1111, 1123, 1127, 1146, 1197], "ζ = 1/2": [14, 60, 73, 75, 78, 87, 97, 107, 110, 117, 128, 135, 149, 157, 177, 190, 217, 220, 230, 236, 242, 249, 256, 267, 270, 280, 287, 308, 311, 318, 327, 355, 356, 375, 391, 403, 418, 423, 428, 437, 464, 472, 489, 501, 512, 516, 540, 544, 620, 620, 649, 701, 712, 746, 765, 809, 817, 966, 972, 984, 986, 1000, 1007, 1008, 1030, 1062, 1072, 1106, 1124, 1127, 1145, 1199]}, "(0, 0, ζ)": {"ζ = 0": [0, 0, 0, 74, 80, 101, 106, 109, 118, 121, 124, 129, 137, 137, 159, 169, 193, 222, 233, 233, 234, 253, 260, 271, 276, 286, 308, 327, 333, 338, 345, 351, 374, 379, 384, 388, 407, 425, 428, 440, 441, 460, 474, 509, 510, 523, 531, 561, 617, 630, 653, 677, 727, 754, 786, 798, 814, 969, 971, 982, 984, 1002, 1003, 1008, 1019, 1063, 1072, 1095, 1120, 1136, 1148, 1211], "ζ = 1/4*": [35, 44, 68, 72, 84, 93, 96, 108, 112, 118, 124, 125, 129, 157, 167, 177, 185, 203, 220, 230, 239, 255, 267, 272, 277, 289, 304, 319, 332, 344, 348, 356, 373, 382, 389, 391, 404, 418, 431, 436, 443, 457, 474, 496, 507, 521, 541, 558, 623, 636, 651, 673, 727, 753, 785, 796, 816, 970, 975, 982, 984, 997, 1004, 1009, 1020, 1063, 1076, 1097, 1119, 1129, 1145, 1213], "ζ = 1/2": [45, 66, 73, 78, 80, 95, 100, 107, 120, 121, 124, 139, 140, 149, 158, 167, 183, 197, 199, 230, 249, 257, 264, 277, 283, 285, 297, 319, 331, 347, 349, 357, 374, 382, 394, 402, 408, 409, 426, 433, 447, 453, 470, 488, 512, 513, 551, 551, 630, 642, 649, 667, 726, 753, 783, 794, 819, 971, 979, 983, 983, 993, 1004, 1009, 1020, 1064, 1081, 1103, 1115, 1124, 1143, 1214]}}, "density_of_states": {"bin_width_cm-1": 100, "percent_of_modes": [9, 15, 13, 12, 11, 6, 5, 5, 2, 7, 8, 6, 0], "percent_imaginary": "<0.1"}, "mean_frequency_cm-1": null, "zero_point_energy_meV_per_atom": null, "vibrational_entropy_J_per_K_mol_atoms": null, "isochoric_heat_capacity_J_per_K_mol_atoms": null}, "ground_state": {"method": "r²SCAN", "program": "our DFT code", "energy_above_hull_meV_per_atom": 0, "magnetic_order": "none"}, "notes_on_the_results": {"notes": ["The force constants are from frozen waves at 8 distinct wavevectors, on a superlattice that is at least 13 Å across. One more wave was calculated, where the interpolation was imaginary.", "It isn't settled whether any mode is imaginary. The lowest calculated mode is 16i cm⁻¹ at q = (1/8, 3/8, 1/8). That mode's stiffness is within the calculation's noise of zero. It has 69% of its kinetic energy on O, 17% on K and 10% on Si. O moves furthest.", "The sums over the modes don't count as values, since they need every mode to be real, which is in doubt. With every imaginary mode taken as a real one of the same size, the sums over the zone give a mean frequency of 495 cm⁻¹, a zero-point energy of 92.1 meV per atom, and at 298 K an entropy of 16.8 and a heat capacity of 16.1 J/(K·mol of atoms). The lowest gap in the spectrum runs from 823 to 961 cm⁻¹.", "The dispersion's lines are in the reciprocal axes of the conventional cell, and run from Γ up to the wave that doubles the primitive cell. A point with * is interpolated, which is least sure for the lowest branches, and can make a real mode imaginary. At ζ = 0 the longitudinal modes have their shift for that direction. Here the interpolation may well make the lowest modes too soft."]}, "run_times": {"this_property": ["Our DFT code, r²SCAN single point, 377 runs: from 8 s (24 atoms, 4×4×4 k-mesh) to 78 s (192 atoms, 6 k-points) on 16 vCPUs (AMD EPYC), summing to 2.7 h.", "Our DFT code, r²SCAN DFPT permittivity and Born charges with their ground state (24 atoms, 36 k-points, further k-points of its own for the field's response): 20 s on 16 vCPUs (AMD EPYC).", "phonopy, phonon spectrum and thermal properties from given force constants (24 atoms): 16 s on 4 vCPUs (AMD EPYC).", "phonopy, phonon density of states from given force constants (24 atoms): 7 s on 4 vCPUs (AMD EPYC).", "phonopy, phonon dispersion from given force constants (24 atoms): 2 s on 4 vCPUs (AMD EPYC).", "Together these used 43 vCPU-hours."]}}